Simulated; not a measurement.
{"formula": "Hf2MnPt", "space_group": "P4/mmm", "property": "relaxed structure and formation energy", "method": {"name": "r²SCAN", "program": "dft", "known_error": "On alloys and other crystals with few anions or none in our tests, it missed measured formation enthalpies by 0.05 eV per atom and volumes by 1.5% on average. Its competing phases and elements may have used any of our builds. Put on one zero, their energies agreed within 0.13 meV per atom in nine of ten, but about one magnetic run in fifty ended in another state."}, "notes": ["A learned potential took the relaxation's first steps, and DFT finished it. No distortion of lower symmetry was looked for, except any that an order of spins or orbitals brings, so the crystal may be unstable against one.", "The values with spin–orbit coupling rest on a further run, with no atom moved. All the others leave it out.", "The hull is built from a list of measured and predicted phases of these elements, in the same method. Most of those were relaxed by a learned potential and then loosely by DFT, which in a few left the potential's cell as it was.", "In our tests the cohesive energies of 22 transition metals missed by 0.4 eV per atom on average, and a compound carries its elements' errors in proportion.", "The states at the Fermi level are averaged over about 0.1 eV.", "The formation energy is relative to hcp Hf, antiferromagnetic δ-Mn (lower in r²SCAN than its usual form) and fcc Pt.", "Our list of phases has no other structure of this formula, so none was compared."], "structure": {"cell": {"a": 3.261, "c": 6.327}, "sites": [["Hf", "2g", 0, 0, 0.2375], ["Mn", "1c", 0.5, 0.5, 0], ["Pt", "1d", 0.5, 0.5, 0.5]], "relaxed_in": "r²SCAN", "before_relaxation": {"source": "a calculated one from the Alexandria database", "space_group": "P4/mmm", "cell": {"a": 3.221, "c": 6.556}, "sites": [["Hf", "2g", 0, 0, 0.2328], ["Mn", "1c", 0.5, 0.5, 0], ["Pt", "1d", 0.5, 0.5, 0.5]]}}, "values": {"formation_energy_eV_per_atom": -0.601, "energy_above_hull_meV_per_atom": 94, "cohesive_energy_eV_per_atom": 6.01, "band_gap_eV": 0.0, "states_at_fermi_level_per_eV_per_atom": 0.45, "unenhanced_sommerfeld_coefficient_mJ_per_K2_per_mol_of_atoms": 1.06, "density_g_per_cm3": 14.98, "volume_Å3_per_atom": 16.82, "magnetic_order": "none", "formation_energy_with_spin_orbit_eV_per_atom": -0.604, "band_gap_with_spin_orbit_eV": 0.0, "states_at_fermi_level_with_spin_orbit_per_eV_per_atom": 0.4, "dimensions_of_bonding": 3, "is_polar": false, "nearest_neighbours_Å": {"Hf–Mn": 2.75, "Hf–Pt": 2.84}, "neighbours": {"Hf": "4 Mn at 2.75 Å, 4 Pt at 2.84 Å and 6 Hf (1 at 3.01, 4 at 3.26 and 1 at 3.32 Å)", "Mn": "8 Hf at 2.75 Å and 2 Pt at 3.16 Å", "Pt": "8 Hf at 2.84 Å, 2 Mn at 3.16 Å and 4 Pt at 3.26 Å"}, "shortest_distances_of_other_pairs_Å": {"Mn–Mn": 3.26}, "lowest_mixture_of_other_formulas": [{"formula": "HfMn2", "space_group": "P6_3/mmc", "share_of_atoms": 0.375, "formation_energy_eV_per_atom": -0.192, "structure_is_from": "the Materials Project"}, {"formula": "Hf2Pt", "space_group": "Fd-3m", "share_of_atoms": 0.375, "formation_energy_eV_per_atom": -0.846, "structure_is_by_analogy": true}, {"formula": "HfPt", "space_group": "Cmcm", "share_of_atoms": 0.25, "formation_energy_eV_per_atom": -1.221, "structure_is_from": "the Materials Project"}], "energy_above_that_mixture_meV_per_atom": 94}, "notes_on_the_results": {"notes": ["This is the lowest state found from 11 collinear starts. With the two compared states relaxed and with the full k-points, this state lies 101 meV per Mn below parallel spins."]}, "run_times": {"relaxation_and_ground_state": ["The learned potential PET-OMat, first guess at the structure, which DFT may not use (4 atoms): 10 s on 4 vCPUs (AMD EPYC).", "r²SCAN single point, 14 runs: from 6 s (4 atoms, 512 k-points, light settings) to 33 s (8 atoms, 256 k-points, spin-polarised, light settings) on 4 vCPUs (AMD EPYC), summing to 4.0 min.", "r²SCAN relaxation, 2 runs (4 atoms): 13 s (512 k-points, 6 steps) and 30 s (486 k-points, spin-polarised, 7 steps) on 4 vCPUs (AMD EPYC).", "r²SCAN relaxation, 2 runs (4 atoms, 6 steps): 18 s (3,150 k-points) and 31 s (2,744 k-points, spin-polarised) on 16 vCPUs (AMD EPYC).", "r²SCAN single point, 2 runs (4 atoms, spin-polarised, light settings): 18 s (400 k-points) and 21 s (500 k-points) on 4 vCPUs (AMD EPYC).", "r²SCAN single point with band energies (4 atoms, 648 k-points, bands at 288 k-points): 10 s on 4 vCPUs (AMD EPYC).", "r²SCAN single point with density of states (4 atoms, 1,944 k-points): 17 s on 4 vCPUs (AMD EPYC).", "r²SCAN+SOC single point with density of states (4 atoms, 1,944 k-points): 17 s on 16 vCPUs (AMD EPYC).", "Together these used 42 vCPU-minutes."]}}